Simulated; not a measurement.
{"formula": "Np2TcIr3P4", "space_group": "P-4m2", "property": "Mössbauer parameters", "of": {"nucleus": "237Np"}, "method": {"name": "r²SCAN", "program": "dft", "known_error": "In our tests its isomer shifts missed 6 measured ones by 6 mm/s on average, of a range of 92."}, "notes": ["The parameters are for atoms at rest. They are calculated with harder PAW data than usual. Velocities are for the γ ray of 59.54 keV. The coupling is eQVzz, for the ground level's tabulated quadrupole moment Q of +3886 mb (Stone, IAEA, INDC(NDS)-0833, 2021).", "The isomer shift is against NpAl₂, from the density at the nucleus by a straight line that is fitted to the measured shifts of 6 sites. So few sites, of which only one is in a metal, make the known error itself unsure. The one of Np(VI) was missed by 16 mm/s when it was left out of the fit. We haven't compared this nucleus's calculated couplings with measured ones.", "Spin–orbit coupling is left out, which can move the gradients at and beside Np and Ir. In our tests it moved some heavy elements' by next to nothing, and Bi's in Bi₂Se₃ by over half.", "The gradients are those of the magnetic state, whose order, uneven filling of the orbitals or slight distortion can give a site a gradient or an asymmetry that the structure's symmetry forbids.", "The remaining notes are on the crystal's structure and ground state.", "A partly filled 5f shell has several states in r²SCAN, and a calculation can end in one that is up to 0.1 eV per atom above the lowest, with another gap and another ranking of the magnetic orders. In our tests, r²SCAN's volumes for metals with moments on uranium, plutonium or americium ran from 6% too small to 15% too large.", "The ground state's moments on neptunium are the spins alone, without the orbital moments that spin–orbit coupling brings. The real moments on neptunium, and their order, may be quite different, and in many such metals they vanish.", "DFT can miss strong correlation in the 5f bands of neptunium, so the real states at the Fermi level may be quite different.", "r²SCAN can give a metal moments that are too large, or that the real one lacks, and can choose the wrong order."], "caution": "The crystal's structure or ground state is in some doubt; see the notes after the results.", "values": {"sites": {"Np": {"isomer_shift_mm_per_s": 21, "quadrupole_coupling_mm_per_s": null}}}, "structure": {"cell": {"a": 4.193, "c": 9.348}, "sites": [["Np", "2g", 0, 0.5, 0.2607], ["Tc", "1a", 0, 0, 0], ["Ir", "1b", 0.5, 0.5, 0], ["Ir", "2g", 0, 0.5, 0.6138], ["P", "1c", 0.5, 0.5, 0.5], ["P", "1d", 0, 0, 0.5], ["P", "2g", 0, 0.5, 0.8708]], "relaxed_in": "r²SCAN", "starting_structure": "a calculated one from the Alexandria database"}, "ground_state": {"method": "r²SCAN", "program": "dft", "energy_above_hull_meV_per_atom": 0, "magnetic_order": "antiferromagnetic"}, "notes_on_the_results": {"notes": ["At Np the calculation gives a quadrupole coupling eQVzz of −12.13 to −11.71 mm/s, from Vzz = −6.20 to −5.98 at 45° to its shortest bond (to P) and η = 0.23 to 0.69, with Vzz in 10²¹ V/m².", "No quadrupole coupling is given as a value, since the f shell may be partly filled, and this calculation can't be relied on for which of its orbitals are filled.", "No hyperfine field is given, since at Np it usually comes mostly from the 5f electrons' orbital moment, which needs spin–orbit coupling.", "The remaining notes are on the crystal's structure and ground state.", "In its magnetic order, a distortion strains the crystal by up to 0.3% and shifts atoms by up to 0.02 Å, which is averaged out in the structure that is given."]}, "run_times": {"this_property": ["r²SCAN single point with electric field gradients (20 atoms, 550 k-points, spin-polarised, 800 eV cutoff): 14 min on 32 vCPUs (Intel Xeon).", "r²SCAN single point with electric field gradients (20 atoms, 300 k-points, spin-polarised, 800 eV cutoff): 13 min on 16 vCPUs (Intel Xeon).", "Together these used 11 vCPU-hours."]}}